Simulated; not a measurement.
{"formula": "SbSe2", "space_group": "C2/m", "property": "point defect", "of": {"defect": "S on Se's site", "site": ["Se", "4i", 0.3463, 0, 0.3961]}, "method": {"name": "HSE06 supercell at one k-point, with the atoms held where r²SCAN+rVV10 left them after a search in PBEsol, and corrected for its size", "program": "VASP 6.6.1, with our DFT code for the band gap and the permittivities, and pydefect 0.10.1 for the correction"}, "notes": ["Charges from +2 to −2 were calculated, in a supercell of 48 atoms whose images lie 11.3 Å apart. There, at one mean-value k-point, away from Γ, VASP relaxed 16 defect structures with PBEsol, and then, with r²SCAN+rVV10, the best at each charge that the defect held. A relaxation stops, often at its first step in the second functional, once it is predicted to gain under 4 meV more in the first or 8 meV in the second, and that gain is counted. One that runs out of steps may have up to 50 meV left. The size correction (after Kumagai and Oba) uses a static permittivity of 9 to over 200 by axis. Of two sites it is on the one that is lowest at a charge of 0, by 0.08 eV in PBEsol. Its other charges were started only there, and on another site its levels may differ.", "An electron that might trap itself beside it wasn't sought. Only the nearest neighbours are listed, so longer bonds may be left out.", "The remaining notes are on the crystal's structure and ground state.", "Without spin–orbit coupling, a narrow gap in r²SCAN+rVV10 of a compound of Sb, Te, Hg or Tl can be too wide as well as too narrow."], "caution": "The crystal's structure or ground state is in some doubt; see the notes after the results.", "structure": {"cell": {"a": 11.287, "b": 4.031, "c": 7.951, "beta": 109.73}, "sites": [["Sb", "4i", 0.1056, 0, 0.3264], ["Se", "4i", 0.3463, 0, 0.3961], ["Se", "4i", 0.389, 0, 0.927]], "relaxed_in": "r²SCAN+rVV10", "starting_structure": "a calculated one from the Alexandria database"}, "values": {"host_band_gap_eV": 1.21, "stable_charges": [0], "transition_levels": []}, "ground_state": {"method": "r²SCAN+rVV10", "program": "our DFT code", "energy_above_hull_meV_per_atom": 10, "magnetic_order": "none"}, "notes_on_the_results": {"notes": ["VASP then ran HSE06 on one of the defect's structures and on the perfect cell, with the atoms held. Those are the states that were stable in r²SCAN or might become so, and the hybrid hasn't tested any other charge. The valence-band top is the perfect cell's highest level, moved by r²SCAN's step from its k-point to the true top, and the gap of 1.2 eV is HSE06's by our DFT code. These values leave out spin–orbit coupling, which narrows the ground state's gap by 0.07 eV.", "The defect is neutral at every Fermi level, with no level found in the gap. No positive state was found to be stable in the gap. No negative state was found to be stable in the gap.", "Counting from the valence-band top, the study from r²SCAN+rVV10's energies, in the same gap, has no level in the gap.", "At a charge of 0, it has 3 Sb at 2.46 to 2.79 Å, where Se had 3 Sb at 2.58 to 2.90 Å.", "The remaining notes are on the crystal's structure and ground state.", "The crystal lies 10 meV per atom above another structure of this formula, one built by analogy with a form of BiSe₂, in space group C2/m too but with its atoms arranged differently."], "on_the_method": {"known_error": "This sort of defect wasn't checked systematically, but donors' levels deeper than 0.1 eV were 0.3 eV from measured ones on average, and anion vacancies' 0.5 eV."}}, "run_times": {"this_property": ["Our DFT code, r²SCAN single point, 2 runs (6 atoms): 6 s (60 k-points) and 11 s (240 k-points) on 4 vCPUs (AMD EPYC).", "Our DFT code, r²SCAN single point with band energies, 5 runs (6 atoms, 60 k-points): from 6 s (bands at 11 k-points) to 11 s (bands at 114 k-points) on 4 vCPUs (AMD EPYC), summing to 42 s.", "Our DFT code, HSE06 single point with band energies (6 atoms, 108 k-points, bands at 7 k-points): 2.0 min on 16 vCPUs (AMD EPYC).", "Our DFT code, r²SCAN single point with band energies (6 atoms, 144 k-points, bands at 4 k-points): 7 s on 4 vCPUs (AMD EPYC).", "Our DFT code, r²SCAN DFPT Γ-point phonons, permittivity and Born charges with their ground state (6 atoms, 144 k-points, 450-point k-mesh for the density and further k-points of its own for the field's response): 95 s on 16 vCPUs (AMD EPYC).", "Our DFT code, r²SCAN DFPT Γ-point phonons with their ground state (6 atoms, 576 k-points): 47 s on 16 vCPUs (AMD EPYC).", "pydefect, finite-size charge corrections, 12 runs: 3 to 4 s each on 4 vCPUs (AMD EPYC), summing to 37 s.", "Its runs, timed or not, include those on the perfect crystal, and the semilocal search for the defect's structures."]}}